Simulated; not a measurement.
{"material": "amorphous Si₅₁Al₄₉ oxynitride with 47% N", "family": "silicate glasses and oxynitrides", "design": {"base": "Si", "second": "Al", "second_percent": 49, "third": null, "third_percent": 0, "fourth": null, "fourth_percent": 0, "nitrogen": 47}, "nominal_atomic_percent": {"Al": 20.24, "N": 27.59, "O": 31.11, "Si": 21.07}, "method": "One cell of this glass, which learned potentials quenched from the melt and DFT then relaxed. One cell's values scatter about the glass's. Springs kept the hot anions from pairing. So fast a quench leaves more disorder than a real glass has, and the composition may really crystallise or unmix. VASP then calculated the cells in r²SCAN+rVV10 at one k-point, without spin. A cell counts as relaxed if no force is over 0.15 eV/Å. A learned potential proposes how the ions follow a strain or a field, and directions in which it slides are pinned. That can leave one cell's modulus a fifth too high. The moduli are Voigt's averages, an upper bound. Neighbours are counted within 1.32 times the cation's usual distance to its three nearest anions, and their means are over the cations. The mean bond length averages each kind of bond's median. The formation energy is from the elements' crystals and molecules, whose runs had their own cutoff and k-meshes, with no correction. The electrons' responses are plain r²SCAN's. The spectrum is of independent electrons on a finer mesh, with the empty bands raised by HSE06's shift. Tauc's line is fitted where α is 30,000 to 200,000 per cm, and no gap is given where it ends well below the cells' lowest transitions. The index is at 633 nm, from ε∞ in a finite field, with that spectrum's dispersion.", "check_against_measurements": {"summary": "Against measurements on dense films and bulk glasses of oxides and oxynitrides, this method's mean error, and its root-mean-square error in a change, were: density 1% low and 5% (45 cases); Young's modulus 18% low and 21% (29 cases); index 1% high and 3% (34 cases); dielectric constant κ 3% low and 37% (76 cases); Tauc gap 13% low and 23% (31 cases, and 1 with no value). Over amorphous materials of all sorts, they were 1% high and 2% for 50 bond lengths, and 1% high and 13% for 53 coordination numbers. No formation energy or thermal conductivity was compared.", "properties": {"density": {"bar": "met", "least_change_taken_as_resolved": "12%"}, "Young's modulus": {"bar": "missed, with an error in a change of 21% (23% among films), against a bar of 11% and 64% for predicting no change", "least_change_taken_as_resolved": "26%"}, "refractive index": {"bar": "missed, with an error in a change of 4.1% among films, against a bar of 3.5% and 19% for predicting no change", "least_change_taken_as_resolved": "7%"}, "dielectric constant κ": {"bar": "missed, with an error in a change of 37% (45% among films), against a bar of 15% and 90% for predicting no change", "least_change_taken_as_resolved": "57%"}, "Tauc gap": {"bar": "missed, with an error in a change of 23%, against a bar of 9% and 39% for predicting no change", "least_change_taken_as_resolved": "26%"}, "mean bond length": {"bar": "missed, with an error in a change of 2.7% among films, against a bar of 2% and 22% for predicting no change", "least_change_taken_as_resolved": "4%"}, "mean coordination number": {"bar": "missed, with an error in a change of 13% (15% among films), against a bar of 10% and 69% for predicting no change", "least_change_taken_as_resolved": "17%"}}}, "atoms_in_the_cell": {"Al": 21, "N": 29, "O": 32, "Si": 22}, "density_g_per_cm3": 2.974, "youngs_modulus_gpa": 178.979, "mean_coordination": 4.163, "mean_bond_length_angstrom": 1.776, "formation_energy_ev_per_atom": -2.12, "static_dielectric_constant": 8.661, "refractive_index": 1.827, "tauc_gap_ev": 5.173, "bulk_modulus_gpa": 118.213, "shear_modulus_gpa": 71.726, "electronic_dielectric_constant": 3.266, "hse06_gap_between_levels_at_gamma_ev": 4.112, "failures": [], "structure_from_the_learned_potential": {"cubic_cell_side_angstrom": 10.568, "positions_angstrom": {"Al": [[2.744, 0.035, 0.38], [7.321, 4.305, 8.144], [2.601, 2.908, 2.081], [0.142, 0.907, 9.385], [2.859, 7.765, 7.641], [3.781, 4.966, 10.127], [7.341, 9.007, 3.231], [10.313, 9.897, 3.672], [2.678, 4.853, 7.454], [5.198, 4.912, 1.995], [6.523, 3.219, 5.314], [5.942, 1.596, 8.104], [9.165, 2.261, 7.61], [0.086, 4.343, 3.162], [1.206, 6.259, 5.356], [5.963, 9.842, 0.899], [5.666, 9.185, 8.575], [0.15, 1.709, 1.614], [9.399, 8.131, 5.213], [2.163, 8.753, 5.238], [6.442, 6.863, 10.306]], "N": [[7.421, 0.822, 6.923], [0.741, 5.346, 7.183], [7.616, 1.876, 4.519], [9.39, 1.293, 0.257], [7.093, 0.51, 9.492], [2.765, 6.11, 0.796], [2.864, 6.587, 6.073], [9.975, 2.621, 5.962], [2.511, 2.295, 3.88], [7.438, 8.823, 8.01], [1.516, 6.824, 3.397], [9.623, 5.684, 2.518], [4.177, 3.433, 1.201], [8.009, 6.991, 0.73], [10.063, 2.615, 3.093], [4.804, 0.118, 8.035], [2.001, 1.037, 1.762], [8.799, 9.858, 4.758], [6.851, 6.168, 8.418], [4.224, 5.324, 8.308], [7.591, 10.034, 1.757], [0.315, 7.492, 0.826], [8.363, 6.978, 6.118], [5.597, 6.369, 5.808], [1.748, 7.15, 8.989], [3.872, 8.346, 4.548], [2.453, 9.4, 6.922], [9.493, 7.14, 8.804], [4.136, 5.766, 3.34]], "O": [[1.766, 0.483, 9.582], [8.051, 2.952, 9.125], [6.29, 9.895, 4.586], [0.033, 5.037, 9.754], [7.414, 7.113, 3.611], [10.222, 10.499, 2.08], [9.332, 9.289, 10.336], [0.128, 2.592, 8.722], [5.344, 5.66, 0.333], [0.949, 3.038, 0.658], [0.02, 4.953, 4.878], [7.456, 4.667, 4.911], [6.358, 3.222, 7.125], [0.52, 7.937, 5.624], [4.625, 0.583, 0.607], [9.849, 8.19, 3.352], [2.737, 8.867, 0.439], [6.719, 2.297, 0.856], [8.882, 4.325, 7.321], [5.777, 8.548, 10.251], [4.914, 2.967, 4.828], [5.563, 8.885, 2.456], [9.561, 0.431, 8.134], [3.982, 0.171, 3.458], [6.919, 4.905, 2.274], [3.276, 1.391, 6.271], [1.462, 10.13, 4.138], [5.142, 2.583, 9.382], [1.783, 4.434, 2.61], [2.681, 3.857, 6.061], [2.367, 4.002, 9.195], [4.679, 7.859, 7.903]], "Si": [[3.386, 2.692, 5.247], [4.816, 9.436, 3.796], [8.03, 6.035, 2.166], [3.41, 0.113, 7.192], [2.638, 5.893, 2.492], [7.518, 0.354, 5.287], [9.002, 10.32, 0.981], [1.964, 7.467, 0.122], [8.115, 7.29, 7.795], [0.111, 7.031, 2.467], [4.142, 6.67, 4.859], [7.996, 10.388, 8.195], [5.116, 2.234, 0.384], [9.213, 2.364, 4.477], [0.882, 3.673, 9.748], [7.807, 1.817, 10.311], [0.359, 6.205, 8.626], [7.177, 6.237, 5.127], [5.286, 6.326, 7.546], [9.413, 7.639, 10.486], [10.217, 4.298, 6.358], [2.461, 0.728, 3.369]]}}, "structure_relaxed_by_dft": {"cubic_cell_side_angstrom": 10.549, "positions_angstrom": {"Al": [[2.77, 0.042, 0.362], [7.31, 4.297, 8.135], [2.582, 2.897, 2.064], [0.182, 0.909, 9.342], [2.856, 7.752, 7.635], [3.774, 4.96, 10.101], [7.333, 9.0, 3.244], [10.3, 9.871, 3.661], [2.672, 4.871, 7.428], [5.189, 4.898, 1.993], [6.492, 3.209, 5.302], [5.935, 1.6, 8.091], [9.12, 2.234, 7.574], [0.097, 4.339, 3.153], [1.2, 6.251, 5.345], [5.957, 9.811, 0.912], [5.652, 9.174, 8.559], [0.15, 1.705, 1.613], [9.377, 8.106, 5.193], [2.153, 8.758, 5.245], [6.427, 6.843, 10.285]], "N": [[7.451, 0.838, 6.928], [0.733, 5.339, 7.167], [7.582, 1.867, 4.5], [9.389, 1.295, 0.247], [7.094, 0.504, 9.486], [2.765, 6.102, 0.793], [2.859, 6.568, 6.081], [9.945, 2.607, 5.935], [2.473, 2.289, 3.87], [7.419, 8.808, 7.987], [1.516, 6.815, 3.392], [9.611, 5.672, 2.503], [4.168, 3.426, 1.205], [8.001, 6.969, 0.717], [10.02, 2.625, 3.068], [4.797, 0.126, 8.002], [2.006, 1.024, 1.742], [8.77, 9.833, 4.737], [6.844, 6.155, 8.409], [4.223, 5.306, 8.293], [7.58, 10.023, 1.764], [0.323, 7.489, 0.818], [8.354, 6.951, 6.108], [5.592, 6.367, 5.799], [1.748, 7.129, 8.972], [3.851, 8.337, 4.555], [2.424, 9.384, 6.939], [9.483, 7.139, 8.783], [4.135, 5.755, 3.339]], "O": [[1.826, 0.508, 9.518], [8.039, 2.95, 9.111], [6.272, 9.873, 4.607], [0.027, 5.029, 9.746], [7.41, 7.103, 3.611], [10.21, 10.487, 2.075], [9.307, 9.277, 10.316], [0.128, 2.59, 8.695], [5.337, 5.638, 0.332], [0.969, 3.019, 0.654], [0.026, 4.938, 4.866], [7.437, 4.646, 4.893], [6.352, 3.211, 7.113], [0.517, 7.931, 5.604], [4.633, 0.58, 0.615], [9.825, 8.172, 3.335], [2.745, 8.858, 0.422], [6.72, 2.298, 0.869], [8.862, 4.316, 7.301], [5.765, 8.528, 10.234], [4.877, 2.93, 4.854], [5.554, 8.863, 2.47], [9.568, 0.412, 8.122], [3.985, 0.186, 3.465], [6.906, 4.898, 2.277], [3.181, 1.386, 6.276], [1.461, 10.113, 4.129], [5.145, 2.575, 9.375], [1.789, 4.427, 2.601], [2.64, 3.855, 6.051], [2.363, 4.007, 9.174], [4.669, 7.844, 7.892]], "Si": [[3.335, 2.676, 5.245], [4.805, 9.422, 3.807], [8.019, 6.023, 2.159], [3.367, 0.127, 7.216], [2.639, 5.888, 2.489], [7.506, 0.357, 5.289], [8.984, 10.311, 0.979], [1.967, 7.455, 0.118], [8.102, 7.278, 7.78], [0.114, 7.02, 2.454], [4.132, 6.663, 4.857], [8.001, 10.361, 8.197], [5.116, 2.237, 0.399], [9.176, 2.369, 4.452], [0.88, 3.664, 9.725], [7.802, 1.82, 10.296], [0.356, 6.192, 8.61], [7.167, 6.217, 5.116], [5.281, 6.313, 7.535], [9.402, 7.628, 10.464], [10.202, 4.277, 6.345], [2.458, 0.724, 3.353]]}}, "run_times": ["melt and quench on the learned potential PET-MAD-S 1.6 (with VASP's single points, to correct its pressure), 6 runs (99 to 104 atoms): 5,234 to 5,601 s each on 4 vCPUs (Intel Xeon).", "r²SCAN+rVV10 relaxation in VASP, 6 runs (99 to 104 atoms): 271 to 481 s each on 16 vCPUs (AMD EPYC).", "r²SCAN response to a field in VASP, 4 runs (99 to 104 atoms): 758 to 965 s each on 16 vCPUs (AMD EPYC).", "r²SCAN+rVV10 force constants in VASP, 4 runs (99 to 104 atoms): 463 to 754 s each on 16 vCPUs (AMD EPYC, Intel Xeon).", "r²SCAN+rVV10 elastic constants in VASP, 6 runs (99 to 104 atoms): 700 to 1,622 s each on 16 vCPUs (AMD EPYC).", "HSE06 levels in VASP, 4 runs (99 to 104 atoms): 129 to 225 s each on 16 vCPUs (AMD EPYC).", "r²SCAN optical spectrum in VASP, 4 runs (99 to 104 atoms): 483 to 590 s each on 16 vCPUs (AMD EPYC)."]}